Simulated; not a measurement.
{"formula": "LaScZn2Ga2", "space_group": "P-3m1", "property": "relaxed structure and formation energy", "method": {"name": "r²SCAN", "program": "dft", "known_error": "On alloys and other crystals with few anions or none in our tests, it missed measured formation enthalpies by 0.05 eV per atom and volumes by 1.5% on average. Its competing phases and elements may have used one too. Put on one zero, their energies agreed within 0.13 meV per atom in nine of ten, but about one magnetic run in fifty ended in another state."}, "notes": ["A learned potential took the relaxation's first steps, and DFT finished it. No distortion of lower symmetry was looked for, except any that an order of spins or orbitals brings, so the crystal may be unstable against one.", "The hull is built from a list of measured and predicted phases of these elements, in the same method. Most of those were relaxed by a learned potential and then loosely by DFT, which in a few left the potential's cell as it was.", "In our tests the cohesive energies of 22 transition metals missed by 0.4 eV per atom on average, and a compound carries its elements' errors in proportion.", "The states at the Fermi level are averaged over about 0.1 eV.", "Our list of phases has no other structure of this formula, so none was compared."], "structure": {"cell": {"a": 4.348, "c": 7.396}, "sites": [["La", "1a", 0, 0, 0], ["Sc", "1b", 0, 0, 0.5], ["Zn", "2d", "1/3", "2/3", 0.3077], ["Ga", "2d", "1/3", "2/3", 0.714]], "relaxed_in": "r²SCAN", "before_relaxation": {"source": "a calculated one from the Alexandria database", "space_group": "P-3m1", "cell": {"a": 4.393, "c": 7.352}, "sites": [["La", "1a", 0, 0, 0], ["Sc", "1b", 0, 0, 0.5], ["Zn", "2d", "1/3", "2/3", 0.3037], ["Ga", "2d", "1/3", "2/3", 0.7159]]}}, "values": {"formation_energy_eV_per_atom": -0.63, "energy_above_hull_meV_per_atom": 0, "cohesive_energy_eV_per_atom": 3.39, "band_gap_eV": 0.0, "states_at_fermi_level_per_eV_per_atom": 0.54, "unenhanced_sommerfeld_coefficient_mJ_per_K2_per_mol_of_atoms": 1.27, "density_g_per_cm3": 6.23, "volume_Å3_per_atom": 20.18, "magnetic_order": "none", "dimensions_of_bonding": 3, "is_polar": false, "nearest_neighbours_Å": {"Zn–Ga": 2.52, "Sc–Zn": 2.88, "La–Ga": 3.28}, "neighbours": {"La": "6 Ga at 3.28 Å, 6 Zn at 3.39 Å and 2 Sc at 3.70 Å", "Sc": "6 Zn at 2.88 Å, 6 Ga at 2.97 Å and 2 La at 3.70 Å", "Zn": "4 Ga (3 at 2.52 and 1 at 3.01 Å), 3 Sc at 2.88 Å and 3 La at 3.39 Å", "Ga": "4 Zn (3 at 2.52 and 1 at 3.01 Å), 3 Sc at 2.97 Å and 3 La at 3.28 Å"}, "shortest_distances_of_other_pairs_Å": {"Zn–Zn": 3.79}, "lowest_mixture_of_other_formulas": [{"formula": "LaZnGa", "space_group": "P6_3mc", "share_of_atoms": 0.5, "formation_energy_eV_per_atom": -0.627, "structure_is_by_analogy": true}, {"formula": "ScZnGa", "space_group": "P6_3mc", "share_of_atoms": 0.5, "formation_energy_eV_per_atom": -0.617, "structure_is_from": "our own calculations"}], "energy_above_that_mixture_meV_per_atom": -9}, "notes_on_the_results": {"notes": ["The formation energy is relative to double hcp La, hcp Sc (ferromagnetic in r²SCAN, unlike the real metal; the moments lower it by about 40 meV per atom), hcp Zn and α-Ga.", "The relaxed crystal is itself among the listed phases, one from Alexandria.", "Weak moments appear on a coarse mesh of k-points, but not on the finest."]}, "run_times": {"relaxation_and_ground_state": ["The learned potential PET-MAD, first guess at the structure, which DFT may not use (6 atoms): 12 s on 4 vCPUs (AMD EPYC).", "r²SCAN single point, 11 runs: from 6 s (6 atoms, 320 k-points, light settings) to 43 s (6 atoms, 972 k-points, spin-polarised) on 4 vCPUs (AMD EPYC), summing to 3.3 min.", "r²SCAN single point, 2 runs (12 atoms, spin-polarised, light settings): 13 s (160 k-points) and 14 s (256 k-points) on 16 vCPUs (AMD EPYC).", "r²SCAN relaxation, 2 runs (6 atoms, spin-polarised): 12 s (375 k-points, 5 steps) and 21 s (972 k-points, 3 steps) on 16 vCPUs (AMD EPYC).", "r²SCAN single point with band energies (6 atoms, 450 k-points, bands at 237 k-points): 25 s on 4 vCPUs (AMD EPYC).", "Together these used 32 vCPU-minutes."]}}